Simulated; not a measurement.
{"formula": "Si3N4", "space_group": "P31c", "property": "point defect", "of": {"defect": "As on Si's site", "site": ["Si", "6c", 0.082, 0.5125, 0]}, "method": {"name": "HSE06 supercell at one k-point, with the atoms relaxed from where r²SCAN left them after a search in PBEsol, and corrected for its size, with r²SCAN's changes of energy in a larger supercell of 168 atoms", "program": "VASP 6.6.1, with our DFT code for the band gap and the permittivities, and pydefect 0.10.1 for the correction", "known_error": "Twenty donors' levels were 0.13 eV from measured ones on average, but the eight deeper than 0.1 eV were 0.3 off and the worst 1.2; those tests had no larger supercell and no relaxation in the hybrid."}, "notes": ["Only the nearest neighbours are listed, so longer bonds may be left out. An element's sites are numbered in the order in which the structure lists them.", "The remaining notes are on the crystal's structure and ground state.", "The gap in r²SCAN is typically 20 to 30% too narrow, by our tests."], "caution": "Some of these results are doubtful; see the notes after them.", "values": {"host_band_gap_eV": 6.13, "stable_charges": [1, -1, -3], "further_charges_may_be_stable": true, "transition_levels": [{"charges": "+1/-1", "above_valence_band_eV": 3.44, "below_conduction_band_eV": 2.69}, {"charges": "-1/-3", "above_valence_band_eV": 5.16, "below_conduction_band_eV": 0.98}]}, "structure": {"cell": {"a": 7.752, "c": 5.62}, "sites": [["Si", "6c", 0.082, 0.5125, 0], ["Si", "6c", 0.0863, 0.8329, 0.2921], ["N", "2a", 0, 0, 0.2927], ["N", "2b", "1/3", "2/3", 0.9444], ["N", "6c", 0.0034, 0.6852, 0.0386], ["N", "6c", 0.0455, 0.3902, 0.2727]], "relaxed_in": "r²SCAN", "starting_structure": "a calculated one from the Materials Project"}, "ground_state": {"method": "r²SCAN", "program": "our DFT code", "energy_above_hull_meV_per_atom": 0, "magnetic_order": "none"}, "notes_on_the_results": {"notes": ["Charges from +1 to −3 were calculated, in a supercell of 84 atoms whose images lie 9.6 Å apart. There, at one mean-value k-point, away from Γ, VASP relaxed 54 defect structures with PBEsol, and then, with r²SCAN, the best at each charge that the defect held. A relaxation stops, often at its first step in the second functional, once it is predicted to gain under 4 meV more in the first or 8 meV in the second, and that gain is counted. One that runs out of steps may have up to 50 meV left. The size correction (after Kumagai and Oba) uses a static permittivity of 7.6 to 7.8 by axis. Each of two sites of Si had its own search through the charges. The numbers here are for the site Si1, on which the defect costs least in r²SCAN, to within 0.05 eV, at a charge of −1.", "VASP then relaxed the perfect cell and five of the defect's structures in HSE06, on the same lattice. The perfect cell's atoms moved by up to 0.01 Å, which gained 0.00 eV, and the defect's structures were given the same moves beforehand. The valence-band top is the perfect cell's highest level, moved by r²SCAN's step from its k-point to the true top, and the gap of 6.1 eV is HSE06's by our DFT code.", "With r²SCAN, VASP also relaxed the states that are stable or nearly so in a larger supercell, of 168 atoms whose images lie 13.4 Å apart, and corrected them likewise. That changed their energies by −0.01 eV at +1, −0.02 eV at 0, −0.03 eV at −1, −0.09 eV at −2 and −0.15 eV at −3. HSE06 wasn't run in that cell, and its energies at those charges are given the same changes.", "As the Fermi level rises through the gap, the defect's charge goes from +1 to −1, then −3. (+1/−1) lies 3.44 eV above the valence-band top and 2.69 eV below the conduction-band bottom. It takes more than one electron at once (negative U), and there the charge 0 lies 0.46 eV higher. (−1/−3) lies 5.16 eV above the valence-band top and 0.98 eV below the conduction-band bottom. It takes more than one electron at once, but there the charge −2 lies 0.05 eV higher, so near that a negative U isn't shown.", "Counting from the valence-band top, the study from r²SCAN's energies, in the same gap, has (+1/−1) at 3.40 eV; (−1/−3) at 5.21 eV.", "At a charge of +1, it has 4 N at 1.78 Å, where Si had 4 N at 1.74 Å. At a charge of −1, it has 3 N at 1.89 to 1.91 Å, where Si had 4 N at 1.74 Å, and lies 1.5 Å off the site. At a charge of −3, it has 2 N at 1.92 Å, where Si had 4 N at 1.74 Å, and lies 1.7 Å off the site.", "The defect's own relaxation in HSE06 gained 0.01 eV at +1, 0.01 eV at 0, 0.01 eV at −1, 0.01 eV at −2 and 0.02 eV at −3.", "The following capture's numbers are only for information, and aren't settled, since one of its two states isn't counted as stable. At a charge of 0 the defect can capture an electron from the conduction-band bottom, which frees 3.16 eV. The atoms then move, by 12.9 amu^½ Å in mass-weighted distance, and give 2.05 eV to phonons, so the emission peaks at 1.11 eV. Of that relaxation, 0.19 eV is the correction for the cell's size, mostly for the ions' polarisation beyond it. The motion and its forces are only those within the cell. By the forces that set off that motion, the phonons' mean energy is 67 meV, and so the Huang–Rhys factor is 31. That makes the band 0.87 eV wide at half its height in the cold, and 0.94 eV at 300 K. The two states' parabolas cross 0.15 eV up, which is the classical barrier to capture without light. Any error in HSE06's gap passes into these energies. This capture is at the level (0/−1), 2.98 eV above the valence-band top and 3.16 eV below the conduction-band bottom. That isn't among the levels above, since the state at a charge of 0 misses being stable by 0.46 eV where it comes nearest. In that state, with one unpaired electron and 74% of the atoms' spin on one As and two N, it has 4 N at 1.85 to 1.95 Å, where Si had 4 N at 1.74 Å.", "The levels on the other site are only for information, and are from r²SCAN's energies in the first supercell, counted from HSE06's valence-band top. On Si2 it costs 0.21 eV more in mid-gap, and has (+1/−1) at 3.76 eV; (−1/−3) at 5.14 eV.", "HSE06 often makes so wide a gap too narrow, by a few tenths of an eV or, in the widest, by over 2 eV, so levels may lie further from one edge or both than is given, and one just inside the true gap may be missed.", "Another form of this crystal is 3 meV per atom lower, so this one may be unstable to a distortion that this supercell can't hold."]}, "run_times": {"this_property": ["Our DFT code, r²SCAN single point (28 atoms, 36 k-points): 8 s on 4 vCPUs (AMD EPYC).", "Our DFT code, HSE06 single point with band energies (28 atoms, 24 k-points, bands at 1 k-point): 51 s on 16 vCPUs (AMD EPYC).", "Our DFT code, r²SCAN single point with band energies (28 atoms, 80 k-points, bands at 4 k-points): 10 s on 4 vCPUs (AMD EPYC).", "Our DFT code, r²SCAN DFPT Γ-point phonons, permittivity and Born charges with their ground state (28 atoms, 36 k-points, 36-point k-mesh for the density and further k-points of its own for the field's response): 52 s on 16 vCPUs (AMD EPYC).", "pydefect, finite-size charge corrections, 65 runs: 1 to 3 s each on 4 vCPUs (AMD EPYC), summing to 2.2 min.", "Its runs, timed or not, include those on the perfect crystal, and the semilocal search for the defect's structures."]}}